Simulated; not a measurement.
{"formula": "TaAl3", "space_group": "I4/mmm", "property": "barrier to an atom's migration", "of": {"atom": "Al", "mechanism": "interstitial", "path": "the easiest that leads in all three directions"}, "method": {"name": "r²SCAN in a supercell, on paths from nudged elastic bands in the learned potential PET-MAD", "program": "The DFT code, with UPET 0.3.1 and ASE 3.30 for the paths"}, "notes": ["The barrier is the least energy, above the lowest form of one isolated interstitial, at which the hops that were found join into one network in three directions. The energy to make the interstitial, its binding to other defects, and zero-point motion are left out.", "The supercell has 64 atoms and repeats every 10.8 Å, with the crystal's lattice held. The interstitial is neutral, since the crystal is a metal.", "The potential's own values, the hops' lengths, the neighbours at the saddle and the size corrections come from structures that the learned potential PET-MAD relaxed and DFT didn't. The potential was trained on r²SCAN.", "Each energy has its own size correction, for the strain between the defect and its periodic copies, which the potential finds in a cell of 320 atoms.", "An element's sites are numbered in the order in which the structure lists them.", "Fixed settings of the search for hops, unless a run says otherwise: BFGS relaxes the defect's forms to 0.015 eV/Å or for 150 steps, whichever comes first. A band starts with 5 to 9 images between its ends, and has springs of 1 eV/Å² and the improved tangent. FIRE moves it to 0.3 eV/Å or for 25 steps, and then, with its top image climbing and looser limits for the others, to 0.04 eV/Å or for 80 steps. A band that passes a resting place is split there. A top image that hasn't settled is then moved on its own, by BFGS. A hop is given up if its ends relax to other places, if over 0.12 eV/Å is left on its top image, or if an atom jumps over 2.2 Å between images. In a larger cell BFGS relaxes each form and saddle to 0.01 eV/Å or for 110 steps, with a saddle kept from moving along its band. Any band still running 120 minutes into the search is stopped, and so is any relaxation at 180 minutes.", "Fixed settings of DFT's correction of a hop: it takes up to 10 quasi-Newton steps, which start from the potential's force constants and move no atom over 0.2 Å. They end once the next is predicted to change the energy by under 0.02 eV, or 0.06 after the last that is allowed, and that change is added. A saddle whose first forces reach 0.15 eV/Å (rms) is also tested by a step off it, if any step is left.", "The values leave out spin–orbit coupling."], "caution": "Some of these results are doubtful; see the notes after them.", "structure": {"cell": {"a": 3.836, "c": 8.504}, "sites": [["Ta", "2a", 0, 0, 0], ["Al", "2b", 0, 0, 0.5], ["Al", "4d", 0, 0.5, 0.25]], "relaxed_in": "r²SCAN", "starting_structure": "a measured one from the Crystallography Open Database"}, "values": {"barrier_in_all_three_directions_eV": 1.84, "hops_calculated_in_DFT": [{"between": "two like forms of the interstitial", "atoms_move_by_Å": [2.16, 2.15, 1.15, 1.14], "saddle_above_the_lowest_form_eV": 1.84}], "neighbours_of_the_atom_that_moves_farthest": {"at_the_limiting_saddle": "5 Al at 2.33 to 2.68 Å and 3 Ta at 2.64 to 2.81 Å", "nearest_other_atom_there": "Ta at 3.44 Å"}, "size_correction_in_the_barrier_eV": -0.03, "by_the_learned_potential_alone": {"barrier_in_all_three_directions_eV": 1.89, "energies_along_the_limiting_hop_without_size_correction_eV": [0.0, 0.6, 1.55, 1.93, 1.49, 0.53, 0.0], "limiting_hop_bows_by_Å": 0.0}}, "ground_state": {"method": "r²SCAN", "program": "dft", "energy_above_hull_meV_per_atom": 0, "magnetic_order": "none"}, "notes_on_the_results": {"notes": ["As the potential relaxes it, without DFT, the interstitial is a pair of Al atoms 2.29 Å apart, in place of one on a site of Al1.", "For the interstitial and the saddle, DFT's energy is that of a structure which the potential relaxed and DFT didn't, since DFT's forces on it were already small.", "On the potential's interstitial and saddle, r²SCAN found forces of 0.07 eV/Å (rms), so small that the energy to be gained by relaxing was only estimated.", "The easiest path, which crosses the crystal in the ab plane, takes 1.24 eV, by a calculation that rests partly on structures which only the potential relaxed.", "In the supercell the potential has 1.38 eV for the saddle that limits its own easiest path, and on the same structures, with no atom moved, a second potential, PET-OMat, has 1.27 eV.", "The search follows a limited number of forms and hops, and can miss a lower path. Of 3 candidate hops, all were followed to a saddle, and 1 of those proved to be several hops in a row."]}, "run_times": {"this_property": ["The learned potential PET-MAD, relaxations and nudged elastic bands for an interstitial's hops (65 atoms, at least 3 paths, minima and saddles relaxed again with 321 atoms): 6.5 min on 16 vCPUs (AMD EPYC).", "The learned potential PET-MAD, finite-difference Hessian to precondition DFT's steps, 2 runs (65 atoms): 44 to 45 s each on 4 vCPUs (Intel Xeon).", "r²SCAN single point, 2 runs (65 atoms, 75 k-points): 13 to 47 s each on 16 vCPUs (AMD EPYC).", "Together these used 2.1 vCPU-hours."]}}